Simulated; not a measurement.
{"formula": "MgMn3Pt12", "space_group": "P4/mmm", "property": "relaxed structure and formation energy", "method": {"name": "r²SCAN", "program": "our DFT code", "known_error": "On magnetic metals in our tests, it missed measured formation enthalpies by 0.08 eV per atom and volumes by 2% on average. Its competing phases and elements may have used any of our builds. Put on one zero, their energies agreed within 0.13 meV per atom in nine of ten, but about one magnetic run in fifty ended in another state."}, "notes": ["A learned potential took the relaxation's first steps, and DFT finished it. No distortion of lower symmetry was looked for, except any that an order of spins or orbitals brings, so the crystal may be unstable against one.", "The values with spin–orbit coupling rest on a further run, with no atom moved and the spins started along c. All the others leave it out. In our tests on six compounds, our DFT code and VASP differed by 0.01 eV per atom on average in the coupling's effect on the formation energy.", "The hull is built from a list of measured and predicted phases of these elements, in the same method. Most of those were relaxed by a learned potential and then loosely by DFT, which in a few left the potential's cell as it was.", "In our tests the cohesive energies of 22 transition metals missed by 0.4 eV per atom on average, and a compound carries its elements' errors in proportion.", "The states at the Fermi level are averaged over about 0.1 eV.", "A label such as Mn1 counts that element's sites, in the structure's order.", "The formation energy is relative to hcp Mg, antiferromagnetic δ-Mn (lower in r²SCAN than its usual form) and fcc Pt.", "Our list of phases has no other structure of this formula, so none was compared.", "r²SCAN can give a metal moments that are too large, or that the real one lacks, and can choose the wrong order."], "structure": {"cell": {"a": 3.911, "c": 15.679}, "sites": [["Mg", "1a", 0, 0, 0], ["Mn", "1b", 0, 0, 0.5], ["Mn", "2g", 0, 0, 0.2505], ["Pt", "1c", 0.5, 0.5, 0], ["Pt", "1d", 0.5, 0.5, 0.5], ["Pt", "2h", 0.5, 0.5, 0.2505], ["Pt", "4i", 0, 0.5, 0.1263], ["Pt", "4i", 0, 0.5, 0.3754]], "relaxed_in": "r²SCAN", "before_relaxation": {"source": "a calculated one from the Alexandria database", "space_group": "P4/mmm", "cell": {"a": 3.932, "c": 15.767}, "sites": [["Mg", "1a", 0, 0, 0], ["Mn", "1b", 0, 0, 0.5], ["Mn", "2g", 0, 0, 0.2501], ["Pt", "1c", 0.5, 0.5, 0], ["Pt", "1d", 0.5, 0.5, 0.5], ["Pt", "2h", 0.5, 0.5, 0.2509], ["Pt", "4i", 0, 0.5, 0.1271], ["Pt", "4i", 0, 0.5, 0.3754]]}}, "values": {"formation_energy_eV_per_atom": -0.544, "energy_above_hull_meV_per_atom": 0, "cohesive_energy_eV_per_atom": 5.52, "band_gap_eV": 0.0, "states_at_fermi_level_per_eV_per_atom": 0.75, "unenhanced_sommerfeld_coefficient_mJ_per_K2_per_mol_of_atoms": 1.77, "density_g_per_cm3": 17.52, "volume_Å3_per_atom": 14.99, "magnetic_order": "ferromagnetic", "kind_of_order_is_decided_in_this_method": true, "net_moment_μB_per_formula_unit": 13.51, "formation_energy_with_spin_orbit_eV_per_atom": -0.519, "band_gap_with_spin_orbit_eV": 0.0, "states_at_fermi_level_with_spin_orbit_per_eV_per_atom": 0.77, "dimensions_of_bonding": 3, "is_polar": false, "nearest_neighbours_Å": {"Mn–Pt": 2.76, "Pt–Pt": 2.76, "Mg–Pt": 2.77}, "neighbours": {"Mg": "12 Pt (4 at 2.77 and 8 at 2.78 Å) [cuboctahedron]", "Mn1 and Mn2": "12 Pt at 2.76 to 2.77 Å [cuboctahedron]", "Pt1": "4 Mg at 2.77 Å and 8 Pt at 2.78 Å [cuboctahedron]", "Pt2, Pt3 and Pt5": "8 Pt at 2.76 to 2.77 Å and 4 Mn at 2.76 to 2.77 Å [cuboctahedron]", "Pt4": "2 Mn at 2.76 Å, 8 Pt (2 at 2.76, 4 at 2.77 and 2 at 2.78 Å) and 2 Mg at 2.78 Å [cuboctahedron]"}, "shortest_distances_of_other_pairs_Å": {"Mg–Mg": 3.91, "Mn–Mn": 3.91, "Mg–Mn": 3.93}, "lowest_mixture_of_other_formulas": [{"formula": "MgMn2Pt9", "space_group": "P4/mmm", "share_of_atoms": 0.75, "formation_energy_eV_per_atom": -0.553, "structure_is_from": "Alexandria"}, {"formula": "MnPt3", "space_group": "Pm-3m", "share_of_atoms": 0.25, "formation_energy_eV_per_atom": -0.515, "structure_is_from": "the Materials Project"}], "energy_above_that_mixture_meV_per_atom": 0}, "notes_on_the_results": {"notes": ["The relaxed crystal is itself among the listed phases, one from Alexandria."]}, "run_times": {"relaxation_and_ground_state": ["The learned potential PET-OMat, first guess at the structure, which DFT may not use (16 atoms): 12 s on 4 vCPUs (AMD EPYC).", "Our DFT code, r²SCAN single point, 4 runs (16 atoms, spin-polarised): from 10 s (32 k-points) to 46 s (200 k-points, light settings) on 4 vCPUs, summing to 2.3 min.", "Our DFT code, r²SCAN single point, 16 runs (spin-polarised): from 9 s (16 atoms, 256 k-points, light settings) to 2.0 min (64 atoms, 64 k-points, light settings) on 16 vCPUs, summing to 9.8 min.", "Our DFT code, r²SCAN relaxation, 2 runs (16 atoms, spin-polarised): 25 s (196 k-points, 6 steps) and 40 s (864 k-points, 4 steps) on 16 vCPUs (AMD EPYC).", "Our DFT code, r²SCAN single point with band energies (16 atoms, 1,152 k-points, bands at 111 k-points, spin-polarised): 1.8 min on 16 vCPUs (Intel Xeon).", "Our DFT code, r²SCAN single point with density of states (16 atoms, 98 k-points, 784-point k-mesh for the density of states, spin-polarised): 29 s on 16 vCPUs (Intel Xeon).", "Our DFT code, r²SCAN+SOC single point with density of states (16 atoms, 98 k-points, 784-point k-mesh for the density of states): 54 s on 16 vCPUs (AMD EPYC).", "Together these used 3.9 vCPU-hours."]}}